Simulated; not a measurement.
{"film": "amorphous In–Ga–Zn oxide (In:Ga:Zn = 1:1:2)", "atoms_in_a_cell": {"In": 18, "Ga": 18, "Zn": 36, "O": 90}, "method": "Plane-wave PAW calculations in our DFT code, on periodic amorphous cells of about 72 metal atoms, which a learned potential quenched and r²SCAN relaxed. The other methods are single points there, and the nuclei are at rest. DD-PBE0 has 1/ε∞ of exact exchange, and HISS is a double range-separated hybrid. DD-RSH-CAM has Thomas and Fermi's range here, counting the d shells, which isn't fitted to ε(q) as the published method's is. In the gaps that share is 0.28 and that range 1.28 Å⁻¹, while for ε∞ DD-PBE0's share is 1.11 over r²SCAN's ε∞ of the cell. The structures are from the one k-point (¼, ¼, ¼), and the levels and masses from a 2×2×2 mesh that includes Γ. Permittivities are by perturbation theory, with the field on a shifted 2×2×2 mesh. The middle of the smooth cutoff is at 540 eV, or 510 in the hybrids and 570 in TASK, and the ageing's trials were at 330.", "film's_making": "The film is modelled by 8 cubic, periodic and stoichiometric cells of 162 atoms, with no surface and no hydrogen of their own. A learned potential cooled each from a melt, at 30 K/ps from 1,900 to 700 K, at no pressure. Most compositions were cooled more slowly, but those like this one then tend to crystallise. r²SCAN relaxed the cells to zero pressure, though a cube keeps a shear stress of about 1 GPa, and aged them: it put a vacancy (neutral, and +2) or a proton at each O, or a hydride beside each metal atom, relaxed, undid that and relaxed again, and kept any form that was over 0.04 eV lower with no O–O or metal–metal bond. A wider search can still find lower ones. A sputtered or ALD film isn't made so, and its structure may differ.", "definitions": "The gap is from the highest filled level to the lowest empty one. The former is a localised tail state, so it isn't a Tauc gap. An edge's zero is the electrostatic potential within 0.5 Å of the O nuclei, less the free atom's, as a mean. It depends on the PAW datasets, so only changes between films in one method mean anything. Those aren't band offsets, since the zero moves with O's neighbours, as a core level does. The mass is the mean of three at the conduction band's minimum, with no carriers. The ions' part is harmonic and at fixed strain, and one soft mode can raise it greatly, so a film's is its cells' median. A metal atom is bonded to each O within 2.65 Å for In, 2.4 for Ga and 2.5 for Zn. The number of atoms that a state is spread over is the inverse of the sum of their shares' squares. Bragg strength is the mean of the three largest |⟨exp(ik·r)⟩|², and crystal-like atoms are counted by Steinhardt's q₆, each for the more ordered of the cations and the anions. A cell that passed 0.35 or 25% was dropped.", "known_errors": "In one cell of InGaZnO₄, Γ alone gave gaps within 0.05 eV (1.1%) of this mesh's in r²SCAN, TASK, HSE06, PBE0, DD-RSH-CAM and G₀W₀, and finer meshes raised r²SCAN's ε∞ by 0.4%. G₀W₀'s gap there, at Γ, was 21% wider from HSE06 than from r²SCAN. Before any ageing, eight cells of InGaZnO₄ that were three times as large had mean gaps at Γ 11 ± 4% narrower in r²SCAN and 7 ± 2% in HSE06 than eight of this size (with standard errors). So the gap isn't converged in size, probably since a larger cell holds a deeper tail state. In r²SCAN those cells were 1.3 ± 0.8% denser, and their mean bonds 0.1 to 0.2% longer. For ten cells drawn at random across the films, r²SCAN in VASP (at 600 eV, with its own PAW datasets) gave gaps at Γ 1.2 to 2.7% narrower than our DFT code's, and pressures of 0.8 to 1.1 GPa, which our DFT code's stiffnesses turn into 0.8 to 1.2% more volume. With harder datasets, at 750 eV and Γ alone, one of them had −0.6 GPa.", "lab_check": "Against measured films, r²SCAN's densities of InGaZnO₄, In₂O₃ and Ga₂O₃ were 2.3% off and the peaks of six bond lengths 0.9% (root mean squares), within our bars of 5 and 2%. Ten measured gaps, of eight compositions from In:Ga:Zn 1:0:1 to Ga₂O₃, were compared with the nearest of ours. On average HSE06's were 21% too narrow, which misses our bar of 15%, r²SCAN's 56%, TASK's 25% and those of G₀W₀ on r²SCAN 6%, while HISS's were 8% too wide, DD-PBE0's 9% and DD-RSH-CAM's 34%. A measured gap is an extrapolated onset, which leaves out the tail states that set these. HSE06's changes with composition were off by 18% of the measured changes (0.14 eV), within our bar of 50%. With no bar set, for InGaZnO₄ and Ga₂O₃ the root of DD-PBE0's ε∞ was 3 to 5% under the refractive index at 620 to 980 nm, and that ε∞ with the ions' part was 1 and 10% over the static permittivity. The masses and edges weren't checked.", "cell": 8, "structure_in_r²SCAN": {"cube's_side_Å": 12.7258, "positions_Å": ["In 1.145 10.739 4.205", "In 4.728 8.464 10.745", "In 2.981 3.800 7.307", "In 0.703 10.908 10.577", "In 1.343 4.292 10.106", "In 6.578 5.970 0.043", "In 0.983 12.132 1.081", "In 3.506 2.189 0.130", "In 9.146 10.992 7.379", "In 7.672 6.956 5.354", "In 1.034 4.782 4.152", "In 3.993 8.803 5.316", "In 2.307 1.098 9.258", "In 11.206 9.146 5.827", "In 5.729 7.750 2.877", "In 11.186 10.643 2.591", "In 6.735 5.874 8.915", "In 2.878 10.265 8.413", "Ga 8.787 8.078 2.001", "Ga 3.728 11.737 11.547", "Ga 6.549 0.711 12.431", "Ga 5.401 1.108 7.856", "Ga 4.200 4.653 2.097", "Ga 1.331 7.516 5.692", "Ga 10.665 12.248 9.637", "Ga 9.616 5.809 10.454", "Ga 0.675 8.845 0.250", "Ga 5.783 11.072 3.179", "Ga 3.246 2.939 4.047", "Ga 2.993 0.515 6.082", "Ga 8.057 3.747 4.088", "Ga 8.314 3.125 1.030", "Ga 8.908 11.716 4.430", "Ga 8.055 1.740 5.926", "Ga 12.402 1.460 11.285", "Ga 9.467 3.841 8.023", "Zn 11.150 3.839 12.392", "Zn 3.443 6.713 8.371", "Zn 6.121 8.730 7.859", "Zn 10.679 1.060 6.873", "Zn 6.245 10.158 0.025", "Zn 10.791 7.276 0.123", "Zn 8.134 8.364 11.419", "Zn 11.970 6.247 8.127", "Zn 10.972 5.804 5.698", "Zn 6.968 11.128 9.590", "Zn 12.030 7.464 2.867", "Zn 10.989 8.902 9.877", "Zn 0.751 5.568 0.564", "Zn 6.462 4.061 6.565", "Zn 10.543 10.451 12.418", "Zn 5.694 11.106 6.479", "Zn 0.231 11.651 7.331", "Zn 4.384 5.845 5.364", "Zn 4.370 3.526 9.988", "Zn 3.418 5.724 12.377", "Zn 2.374 7.239 2.406", "Zn 8.497 11.586 1.546", "Zn 3.580 9.699 1.516", "Zn 1.362 7.399 10.356", "Zn 3.137 0.068 2.839", "Zn 12.723 3.330 7.019", "Zn 10.686 4.933 2.360", "Zn 9.421 0.925 11.950", "Zn 7.685 3.473 10.792", "Zn 9.337 7.664 7.761", "Zn 8.086 1.055 9.177", "Zn 0.425 2.503 1.758", "Zn 6.013 1.538 2.854", "Zn 0.261 1.008 4.209", "Zn 10.775 0.894 1.664", "Zn 10.965 2.904 4.486", "O 5.274 10.369 4.758", "O 8.853 11.891 9.330", "O 9.744 7.250 5.805", "O 12.587 3.268 11.216", "O 12.478 1.045 0.384", "O 7.985 4.822 7.576", "O 0.862 10.299 8.609", "O 7.017 1.801 1.160", "O 12.367 7.351 6.404", "O 10.041 8.668 11.660", "O 0.779 6.089 9.100", "O 5.565 7.369 5.069", "O 0.000 12.078 2.968", "O 4.696 0.521 12.188", "O 11.981 9.136 3.763", "O 9.244 1.987 7.865", "O 11.113 12.211 7.860", "O 4.422 2.790 2.642", "O 9.998 12.280 3.085", "O 4.697 12.713 6.567", "O 7.760 4.349 12.540", "O 7.089 10.454 7.668", "O 8.918 4.054 2.519", "O 0.612 0.308 10.210", "O 4.371 4.061 0.235", "O 2.934 8.420 9.621", "O 3.209 4.920 9.168", "O 12.373 10.923 5.689", "O 10.723 1.087 10.546", "O 7.721 7.892 3.455", "O 10.460 6.952 9.215", "O 4.447 9.670 7.268", "O 9.363 4.074 9.880", "O 9.279 3.123 5.396", "O 11.092 4.560 7.336", "O 0.335 8.828 11.150", "O 2.406 10.987 2.397", "O 4.898 6.866 12.004", "O 2.536 5.497 1.576", "O 6.340 0.190 9.113", "O 11.312 10.819 10.567", "O 9.514 9.743 1.631", "O 6.640 2.177 6.997", "O 4.030 2.143 8.482", "O 2.329 8.426 0.814", "O 9.406 10.241 5.409", "O 1.951 9.277 5.429", "O 7.226 2.092 4.214", "O 10.601 5.625 11.952", "O 4.791 4.857 6.946", "O 6.704 9.549 10.752", "O 12.272 4.286 1.335", "O 12.575 7.332 0.964", "O 1.943 12.655 7.457", "O 3.336 2.312 5.742", "O 1.989 11.431 12.141", "O 7.905 6.569 10.607", "O 3.439 4.827 4.005", "O 2.085 0.037 4.554", "O 3.739 8.273 3.231", "O 7.720 1.513 11.160", "O 10.365 9.335 7.949", "O 12.357 10.338 0.749", "O 9.991 12.216 0.381", "O 1.290 4.555 6.188", "O 2.972 7.038 6.420", "O 1.002 6.858 3.881", "O 12.058 1.869 5.841", "O 4.994 12.657 2.750", "O 5.269 7.352 8.985", "O 2.816 2.587 10.900", "O 5.617 5.861 1.978", "O 4.395 10.113 12.099", "O 1.456 2.853 3.508", "O 7.047 5.006 4.878", "O 7.522 11.561 3.257", "O 11.574 4.819 4.172", "O 7.601 7.780 0.568", "O 1.676 5.814 11.618", "O 1.274 2.874 8.435", "O 11.672 1.952 3.002", "O 7.212 11.781 0.066", "O 3.380 11.861 9.750", "O 8.837 0.073 5.960", "O 7.475 7.453 7.423", "O 10.239 6.882 2.093", "O 5.596 9.730 1.863", "O 6.120 4.186 9.987", "O 9.923 2.440 0.428", "O 2.247 1.180 1.428"], "greatest_shear_stress_from_being_held_cubic_GPa": 2.1}, "network_in_r²SCAN": {"percent_of_atoms_by_their_number_of_bonds": {"In": {"4": 11, "5": 44, "6": 44}, "Ga": {"4": 89, "5": 11}, "Zn": {"4": 81, "5": 19}, "O": {"3": 43, "4": 57}}, "bonds'_quartiles_Å": {"In–O": [2.102, 2.152, 2.205], "Ga–O": [1.828, 1.856, 1.882], "Zn–O": [1.945, 1.995, 2.052]}, "percent_of_linked_polyhedra_that_share": {"a corner": 84, "an edge": 16, "a face": 0}, "radius_of_a_cell's_widest_void_to_the_nuclei_Å": 2.4, "Bragg_strength": 0.17, "percent_of_crystal-like_atoms": 0, "mean_Bader_charges_e": {"In": 1.93, "Ga": 1.93, "Zn": 1.31, "O": -1.3}}, "edge_states_in_HSE06": {"highest_filled": {"atoms_that_it_is_spread_over": 7, "percent_on": {"In": 1, "Ga": 0, "Zn": 12, "O": 86}}, "lowest_empty": {"atoms_that_it_is_spread_over": 144, "percent_on": {"In": 17, "Ga": 10, "Zn": 23, "O": 49}}}, "warnings_on_these_values": ["permittivities: soft_polar_mode"], "values": {"gap, in eV": {"r²SCAN": 1.32, "TASK": 2.28, "HSE06": 2.43, "HISS": 3.34, "DD-PBE0": 3.41, "DD-RSH-CAM": 4.18, "G₀W₀ on r²SCAN": 2.85}, "valence edge against a reference at the O atoms, in eV": {"r²SCAN": -10.11, "TASK": -10.6, "HSE06": -10.92, "HISS": -11.94, "DD-PBE0": -11.55, "DD-RSH-CAM": -12.35}, "conduction edge against a reference at the O atoms, in eV": {"r²SCAN": -8.79, "TASK": -8.32, "HSE06": -8.49, "HISS": -8.6, "DD-PBE0": -8.14, "DD-RSH-CAM": -8.17}, "electron's effective mass, in m₀": {"r²SCAN": 0.232, "TASK": 0.291, "HSE06": 0.262}, "optical permittivity ε∞": {"r²SCAN": 4.06, "DD-PBE0": 3.61}, "ions' part of the static permittivity": {"r²SCAN": 7.7}, "density, in g/cm³": {"r²SCAN": 5.73}, "mean In–O bond, in Å": {"r²SCAN": 2.171}, "mean Ga–O bond, in Å": {"r²SCAN": 1.866}, "mean Zn–O bond, in Å": {"r²SCAN": 2.01}, "mean number of bonds of In": {"r²SCAN": 5.33}, "mean number of bonds of Ga": {"r²SCAN": 4.11}, "mean number of bonds of Zn": {"r²SCAN": 4.19}, "mean number of bonds of O": {"r²SCAN": 3.57}}, "ageing_in_r²SCAN": {"trials": 574, "of_which_lowered_the_cell": 7, "lower_forms_taken": 6, "each_cell's_fall_in_energy_eV": [1.63], "like_trials_afterwards_at_random_sites": 24, "falls_of_over_0.04_eV_in_those": []}, "note_on_the_runs": "A run of the ageing, or of its test, holds dozens to hundreds of relaxations, of which only the longest gives the steps and atoms below. A figure in a warning there is one run's.", "run_times": ["anneals by molecular dynamics, and relaxations with a learned potential, and not DFT, 5 runs (162 atoms): 123 to 1,066 s each on one shared H100.", "r²SCAN relaxation of the atoms and the volume, in our DFT code, 3 runs (162 atoms): 10 to 15 s each on one H200.", "r²SCAN relaxations that age the cell, in our DFT code, 2 runs (161 to 163 atoms): 827 to 1,211 s each on one H200.", "permittivities by perturbation theory, in r²SCAN and then DD-PBE0, in our DFT code (162 atoms): 152 s on one H200.", "single points in r²SCAN, TASK, HSE06, HISS, DD-PBE0, DD-RSH-CAM, with the search for lower states, in our DFT code (162 atoms): 174 s on one H200.", "G₀W₀ on r²SCAN, in our DFT code (162 atoms): 44 s on one H200.", "effective masses by perturbation theory, in r²SCAN, TASK and HSE06, in our DFT code (162 atoms): 21 s on one H200.", "r²SCAN relaxations that test the cell's ageing, in our DFT code (161 atoms): 83 s on one H200."]}